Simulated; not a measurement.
{"formula": "LiEuPSe4", "space_group": "Ama2", "property": "relaxed structure and ground state", "method": {"name": "r²SCAN+D3", "program": "dft", "in_general": "The crystal is relaxed with density functional theory in a plane-wave PAW code, using r²SCAN+D3, with spin. That is r²SCAN, a meta-GGA functional, with the D3(BJ) correction for dispersion forces. DFT starts from a learned potential's guess (PET-MAD or PET-OMat) where that lies near the starting structure, and from the starting structure too where the guess goes far. A few collinear magnetic orders are tried wherever a moment survives, and the relaxation keeps the starting symmetry unless such an order lowers it. All this is at 0 K, for perfectly ordered crystals, without zero-point energy, spin–orbit coupling or a Hubbard U. D3 adds an attraction between pairs of atoms, whose strength goes by their elements and their numbers of neighbours. It is used with Becke–Johnson damping and without its three-body term. D4 has one, but its pair terms differ too, since they depend on charges and have other fitted numbers. In the binding between layers, chains or molecules, that difference outweighed the triples in about half of 38 crystals that we compared. For some elements the pairs' strength can change abruptly with the number of neighbours, which put steps of up to 75 meV per atom in the energies of their measured crystals as we scaled the cells. Such steps turned up with Cr, Mn, Fe, Co, Ni, Ge, Mo, Tc, Ru, Pd, In, Sn, W, Re, Tl and Pb, though seldom with some of them.", "caveats": ["r²SCAN can make the volume of a compound of divalent Eu 5% too small. It also binds trivalent Eu too weakly, by about 0.6 eV for each Eu atom beyond its usual error, in our test against measurement."]}, "notes": ["r²SCAN can make the volume of a compound of divalent Eu 5% too small. It also binds trivalent Eu too weakly, by about 0.6 eV for each Eu atom beyond its usual error, in our test against measurement."], "caution": "Some of these results are doubtful; see the notes after them.", "values": {"volume_Å3_per_atom": 25.04, "density_g_per_cm3": 4.79, "formation_energy_eV_per_atom": -1.061, "band_gap_eV": 0.13, "least_direct_gap_eV": 0.13, "magnetic_order": "antiferromagnetic", "net_spin_moment_μB_per_formula_unit": 0.0, "largest_atomic_spin_moment_μB": 6.83}, "structure": {"cell": {"a": 9.74, "b": 9.829, "c": 7.322}, "sites": [["Li", "4a", 0, 0, 0], ["Eu", "4a", 0, 0, 0.4736], ["P", "4b", 0.25, 0.2094, 0.9842], ["Se", "4b", 0.25, 0.0228, 0.1601], ["Se", "4b", 0.25, 0.3906, 0.1621], ["Se", "8c", 0.0592, 0.2088, 0.8176]], "relaxed_in": "r²SCAN+D3", "starting_structure": "a calculated one from the Materials Project", "before_relaxation": {"space_group": "Ama2", "cell": {"a": 9.713, "b": 10.012, "c": 7.593}, "sites": [["Li", "4a", 0, 0, 0], ["Eu", "4a", 0, 0, 0.4746], ["P", "4b", 0.25, 0.2159, 0.9989], ["Se", "4b", 0.25, 0.0291, 0.1695], ["Se", "4b", 0.25, 0.3995, 0.1691], ["Se", "8c", 0.0569, 0.213, 0.8348]]}}, "notes_on_the_results": {"notes": ["Relaxed LiEuPSe₄: space group Ama2, 14 atoms in the primitive cell, 25.04 Å³ per atom, 4.79 g/cm³", "Neighbours: Li has 4 Se (2 at 2.52 and 2 at 2.71 Å) and 1 Eu at 3.47 Å [LiSe₄, with angles of 87, 116, 120 and 129°]. Eu has 8 Se at 3.00 to 3.35 Å and 1 Li at 3.47 Å. P has 4 Se (1 at 2.21, 2 at 2.22 and 1 at 2.24 Å). Se1 has 1 P at 2.24 Å, 2 Li at 2.71 Å and 2 Eu at 3.35 Å. Se2 has 1 P at 2.21 Å and 2 Eu at 3.00 Å. Se3 has 1 P at 2.22 Å, 1 Li at 2.52 Å and 2 Eu at 3.14 and 3.30 Å. The shortest Eu–P distance is 3.75 Å.", "Formation energy: −1.061 eV per atom, from bcc Li (space group Im-3m), distorted bcc Eu (space group Cmme, antiferromagnetic in r²SCAN+D3), black P (space group Cmce; measured enthalpies usually start from red P or else from white P, which lies higher) and trigonal Se (space group P3_121).", "Magnetism: antiferromagnetic, with no net moment. Spins are parallel out to 4.87 Å, and opposed in all of the Eu–Eu pairs at 6.13 Å and in none at 7.32 Å. The spins form alternating (010) layers, 4.9 Å apart. The pairs that Se bridges at over 140° are Eu–Se–Eu at 6.13 Å (144°), all opposed. The moments within atomic spheres, whose radii are about 0.4 of each atom's shortest bond and so grow with it, are Eu ±6.83 μB.", "This is the lowest state found from nine collinear starts. On the structure relaxed from parallel spins, rougher runs with fewer k-points give the states these energies in meV per Eu, by the share of Eu–Eu pairs that are opposed: this order (none at 4.87 Å and all at 6.13 Å), −1.9; none at 4.87 Å and half at 6.13 Å, −1.5; half at 4.87 Å and half at 6.13 Å, −1.2; all at 4.87 Å and none at 6.13 Å, −1.1; parallel, 0. With the full k-points, and relaxed only where that promised a gain, this state lies 2.5 meV per Eu below parallel spins. Relaxing this order promised next to no gain, so its structure is the one to which the parallel start relaxed. The list leaves out further states, from −1.0 up.", "Band gap (r²SCAN+D3): 0.13 eV, direct. That is in the zone of the magnetic cell, which is twice as large as the crystal's primitive cell and folds its bands. But r²SCAN puts europium's filled 4f states too high, so the real gap may be much wider."], "on_the_method": {"caveats": ["Band gap (r²SCAN+D3): 0.13 eV, direct. That is in the zone of the magnetic cell, which is twice as large as the crystal's primitive cell and folds its bands. But r²SCAN puts europium's filled 4f states too high, so the real gap may be much wider."]}}, "run_times": {"this_calculation": ["r²SCAN+D3 single point (14 atoms, 32 k-points, spin-polarised): 32 s on 4 vCPUs (Intel Xeon).", "r²SCAN+D3 single point, 15 runs (spin-polarised): from 12 s (14 atoms, 96 k-points, light settings) to 96 s (28 atoms, 128 k-points) on 16 vCPUs, summing to 8.7 min.", "r²SCAN+D3 relaxation (14 atoms, 108 k-points, spin-polarised, 6 steps): 44 s on 16 vCPUs (AMD EPYC).", "r²SCAN+D3 single point with band energies, 2 runs (28 atoms, 128 k-points, spin-polarised): 77 s (bands at 8 k-points) and 2.2 min (bands at 55 k-points) on 16 vCPUs (AMD EPYC).", "s-dftd3, D3 dispersion energies at several volumes (14 atoms): 2 s on 4 vCPUs (AMD EPYC).", "Together these used 3.5 vCPU-hours."]}}